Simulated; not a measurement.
{"formula": "Ca3CuZn3", "space_group": "C2/m", "property": "electric field gradients and quadrupole couplings", "method": {"name": "r²SCAN", "program": "dft", "known_error": "In our tests on 74 crystals, 83 quadrupole couplings of various elements lay typically 10% from the measured ones, and within 25% four times in five, though small ones can be far off."}, "notes": ["The gradients are for atoms at rest. Vzz is the tensor's principal value of largest size. A coupling is the size of eQVzz/h, for the isotope's tabulated quadrupole moment Q (Stone, IAEA, INDC(NDS)-0833, 2021). A site's number counts its element's sites in the structure's order."], "caution": "Some of these results are doubtful; see the notes after them.", "values": {"sites": {"Ca1": {"Vzz_1e21_V_per_m2": 0.92, "asymmetry": 0.03, "isotope": "43Ca", "quadrupole_coupling_size_MHz": 0.904, "highest_NQR_line_MHz": 0.194}, "Ca2": {"Vzz_1e21_V_per_m2": 0.53, "asymmetry": 0.28, "isotope": "43Ca", "quadrupole_coupling_size_MHz": 0.527, "highest_NQR_line_MHz": 0.112}, "Ca3": {"Vzz_1e21_V_per_m2": 0.89, "asymmetry": 0.13, "isotope": "43Ca", "quadrupole_coupling_size_MHz": 0.881, "highest_NQR_line_MHz": 0.188}, "Cu": {"Vzz_1e21_V_per_m2": 1.08, "asymmetry": 0.71, "Vzz_axis": "at 82° to its shortest bond (to Zn)", "isotope": "63Cu", "quadrupole_coupling_size_MHz": 5.73, "highest_NQR_line_MHz": 3.09}, "Zn1": {"Vzz_1e21_V_per_m2": -2.15, "asymmetry": 0.98, "isotope": "67Zn", "quadrupole_coupling_size_MHz": 6.34, "highest_NQR_line_MHz": 1.68}, "Zn2": {"Vzz_1e21_V_per_m2": -5.19, "asymmetry": 0.26, "isotope": "67Zn", "quadrupole_coupling_size_MHz": 15.3, "highest_NQR_line_MHz": 4.53}, "Zn3": {"Vzz_1e21_V_per_m2": -5.05, "asymmetry": 0.29, "isotope": "67Zn", "quadrupole_coupling_size_MHz": 14.9, "highest_NQR_line_MHz": 4.4}}}, "structure": {"cell": {"a": 10.589, "b": 4.394, "c": 14.899, "beta": 110.2}, "sites": [["Ca", "4i", 0.0372, 0, 0.3884], ["Ca", "4i", 0.1064, 0, 0.921], ["Ca", "4i", 0.26, 0, 0.238], ["Cu", "4i", 0.2548, 0, 0.5988], ["Zn", "4i", 0.357, 0, 0.4614], ["Zn", "4i", 0.4026, 0, 0.9204], ["Zn", "4i", 0.4377, 0, 0.7592]], "relaxed_in": "r²SCAN", "starting_structure": "a calculated one from the Alexandria database"}, "ground_state": {"method": "r²SCAN", "program": "dft", "energy_above_hull_meV_per_atom": 11, "magnetic_order": "none"}, "notes_on_the_results": {"notes": ["At Cu, a coarser mesh of k-points changes the gradient by 23%.", "By Löwdin's projections, Cu's d orbitals hold 9.80 electrons, and dxy + dx²−y² − (dxz + dyz)/2 − dz² is 0.00, with z along the axis of Vzz. These counts move charge from anions to cations, so they compare only between sites with like neighbours, and to about 0.03 electron. A positive imbalance makes Vzz more positive, but uneven p orbitals, which aren't counted, often outweigh it.", "At Ca1, Ca2, Ca3, Zn1, Zn2 and Zn3, a coarser mesh of k-points may change the gradient by up to a quarter, or by 0.04 × 10²¹ V/m² where it is small.", "Where the asymmetry is near 1, Vzz's sign and axis say little."]}, "run_times": {"this_property": ["r²SCAN single point with electric field gradients, 2 runs (14 atoms): 18 s (288 k-points) and 40 s (720 k-points) on 16 vCPUs (AMD EPYC).", "r²SCAN single point (14 atoms, 288 k-points): 24 s on 16 vCPUs (AMD EPYC).", "Together these used 22 vCPU-minutes."]}}